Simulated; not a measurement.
{"formula": "Ba8IrIn2", "space_group": "C2/m", "property": "magnetic ground state among collinear orders", "method": {"name": "r²SCAN", "program": "dft", "known_error": "On metals with no moment on V to Ni or in an f shell in our tests, it told rightly whether a magnet has a net moment or is an antiferromagnet in 4 of 7, gave moments to 7 of 18 that have no magnetic order, and made weak magnets' moments several times too large. Its competing phases and elements may have used any of our builds. Put on one zero, their energies agreed within 0.13 meV per atom in nine of ten, but about one magnetic run in fifty ended in another state."}, "notes": ["The moments are spins alone, and a site's is that within a sphere whose radius is about 0.4 of its atom's shortest bond.", "A label such as Ba1 counts that element's sites, in the structure's order.", "The values with spin–orbit coupling rest on a further run, with no atom moved and the spins started along c. All the others leave it out.", "r²SCAN can give a metal moments that are too large, or that the real one lacks, and can choose the wrong order."], "caution": "Some of these results are doubtful; see the notes after them.", "structure": {"cell": {"a": 20.596, "b": 6.104, "c": 7.945, "beta": 109.45}, "sites": [["Ba", "4i", 0.0949, 0, 0.3896], ["Ba", "4i", 0.1437, 0, 0.9383], ["Ba", "4i", 0.2857, 0, 0.7222], ["Ba", "4i", 0.4811, 0, 0.2094], ["Ir", "2a", 0, 0, 0], ["In", "4i", 0.3211, 0, 0.3045]], "relaxed_in": "r²SCAN", "starting_structure": "a calculated one from the Alexandria database"}, "values": {"magnetic_order": "ferromagnetic", "kind_of_order_is_decided_in_this_method": false, "net_moment_μB_per_formula_unit": 1.98, "magnetisation_T": 0.049, "site_moments_μB": {"Ba1": 0.06, "Ba2": 0.03, "Ba3": 0.06, "Ba4": 0.11, "Ir": -0.07}, "spin_polarisation_at_fermi_level_percent": -12, "with_spin_orbit": {"net_spin_moment_μB_per_formula_unit": 1.91}, "without_it_on_the_same_k_points": {"net_spin_moment_μB_per_formula_unit": 2.02}, "list_of_orders": [{"order": "parallel spins", "energy_meV_per_magnetic_atom": 0}, {"order": "no moments", "energy_meV_per_magnetic_atom": 106}]}, "ground_state": {"method": "r²SCAN", "program": "dft", "energy_above_hull_meV_per_atom": 62}, "notes_on_the_results": {"notes": ["A rougher run with slight opposed spins ended close enough in energy to parallel spins that those may not be the lowest, so the kind of order isn't decided.", "By their coarse meshes of k-points, the list's energies can be several meV off.", "The polarisation is averaged over about 0.1 eV, and is negative since it favours the minority spin.", "This is the lowest state found from seven collinear starts. The list's distances and energies, per Ir, are from rougher runs with fewer k-points, on the structure relaxed from parallel spins. With the two compared states relaxed and with the full k-points, the best other state lies 91 meV per Ir higher. Most of the moment lies outside the spheres of the atoms that count as magnetic, so these energies aren't couplings between those atoms' spins. One rougher run, whose opposed spins are slight within the atomic spheres, ended 24 meV per Ir above parallel spins, and isn't counted among the other states. So parallel spins may lead by less or not at all."]}}